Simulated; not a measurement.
{"formula": "Cu2P3O9", "space_group": "Cmcm", "property": "magnetic ground state among collinear orders", "method": {"name": "r²SCAN", "program": "dft", "known_error": "On oxides and halides that come out as metals without a U in our tests, it told rightly whether a magnet has a net moment or is an antiferromagnet in 25 of 44, and gave moments to 32 of 38 that have no magnetic order. Its competing phases and elements may have used any of our builds. Put on one zero, their energies agreed within 0.13 meV per atom in nine of ten, but about one magnetic run in fifty ended in another state."}, "notes": ["The moments are spins alone, and a site's is that within a sphere whose radius is about 0.4 of its atom's shortest bond.", "A label such as O2 counts that element's sites, in the structure's order.", "r²SCAN binds monovalent Cu in oxides too weakly against divalent Cu and the metal, by about 0.1 eV for each Cu atom in our test against measurement. So it makes Cu₂O unstable against CuO and Cu, though the real one is stable.", "Without a U, r²SCAN can turn an insulating oxide or halide with moments into a metal.", "r²SCAN can give a metal moments that are too large, or that the real one lacks, and can choose the wrong order."], "caution": "Some of these results are doubtful; see the notes after them.", "values": {"magnetic_order": "ferromagnetic", "kind_of_order_is_decided_in_this_method": false, "net_moment_μB_per_formula_unit": 1.0, "magnetisation_T": 0.067, "site_moments_μB": {"Cu": 0.41, "O2": 0.03}, "spin_polarisation_at_fermi_level_percent": -100, "whole_band_gap_of_the_insulating_spin_eV": 3.17, "list_of_orders_from_another_structure_or_filling": [{"order": "parallel spins", "energy_meV_per_magnetic_atom": 0}, {"order": "spins opposed in none of the Cu–Cu pairs at 3.64 Å and half at 4.73 Å", "energy_meV_per_magnetic_atom": 8.8}, {"order": "spins opposed in 1/3 of the Cu–Cu pairs at 3.64 Å and none at 4.73 Å", "energy_meV_per_magnetic_atom": 13.2}, {"order": "spins opposed in 1/3 of the Cu–Cu pairs at 3.64 Å and half at 4.73 Å", "energy_meV_per_magnetic_atom": 16.5}, {"order": "spins opposed in all of the Cu–Cu pairs at 3.64 Å and none at 4.73 Å", "energy_meV_per_magnetic_atom": 50}]}, "structure": {"cell": {"a": 10.405, "b": 7.04, "c": 9.443}, "sites": [["Cu", "8e", 0.16, 0, 0], ["P", "4c", 0, 0.213, 0.25], ["P", "8g", 0.1417, 0.5773, 0.25], ["O", "4c", 0, 0.6645, 0.25], ["O", "8f", 0, 0.0984, 0.1148], ["O", "8g", 0.1174, 0.3528, 0.25], ["O", "16h", 0.2043, 0.3704, 0.6138]], "relaxed_in": "r²SCAN", "starting_structure": "a calculated one from the Alexandria database"}, "ground_state": {"method": "r²SCAN", "program": "dft", "energy_above_hull_meV_per_atom": 60}, "notes_on_the_results": {"notes": ["By their coarse meshes of k-points, the list's energies can be several meV off.", "The runs in the list of orders had another structure, spin state or filling of the orbitals than the ground state, so their energies don't measure the coupling of its spins.", "The polarisation is averaged over about 0.1 eV, and is negative since it favours the minority spin.", "The crystal's relaxation began in space group P6_3/mcm with 28 atoms in the primitive cell, and didn't keep that symmetry.", "The magnetic order is undecided, since the lowest states are too close to rank with confidence. One of them has opposed spins and no net moment, and the values are for another.", "This is the lowest state found from 17 collinear starts. The list's distances and energies, per Cu, are from rougher runs with fewer k-points, on the structure to which parallel spins first relaxed. With the two compared states relaxed and with the full k-points, the best other state (spins opposed in 2/3 of the pairs at 3.64 Å and none at 4.73 Å) lies 0.5 meV per Cu higher. The list leaves out further states, from +18.0 up.", "Parallel spins gain 201 meV per Cu on leaving the crystal's symmetry, under which the electrons share a degenerate level's orbitals equally. That comes from filling some of those orbitals rather than others, together with the distortion, and mostly from the filling if the atoms hardly move.", "The ground state's Fermi level lies about 0.3 eV above a gap of about 0.7 eV, with 2 electrons between them for every 28 atoms, and about 0.4 eV below a gap of about 1.8 eV, with 2 holes between them for every 28 atoms. It is a half-metal, with its gap in the majority spin."]}}